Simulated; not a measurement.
{"formula": "Na2SnS2F2", "space_group": "C2/m", "property": "band gap", "method": {"name": "HSE06, without phonons or spin–orbit coupling, but for the values that name the coupling", "program": "dft", "known_error": "In our tests on 150 semiconductors to which it gave 1 to 4 eV, HSE06 missed the measured gap by 0.3 eV on average, and was up to about 1 eV too narrow in ionic ones."}, "notes": ["The change that spin–orbit coupling makes to the gap is from HSE06 made self-consistent with it.", "Coordinates of k are in the reciprocal axes of the conventional cell."], "structure": {"cell": {"a": 12.435, "b": 3.602, "c": 6.744, "beta": 121.65}, "sites": [["Na", "4i", 0.1991, 0, 0.6622], ["Sn", "2a", 0, 0, 0], ["S", "4i", 0.4306, 0, 0.1662], ["F", "4i", 0.1812, 0, 0.3054]], "relaxed_in": "r²SCAN", "starting_structure": "a calculated one from the Alexandria database"}, "values": {"band_gap_eV": 2.71, "gap_type": "indirect", "valence_top_at": "zone-boundary point k = (1, 0, 0)", "conduction_bottom_at": "zone-boundary point k = (0.5, 0.5, 0)", "least_direct_gap_eV": 2.97, "least_direct_gap_at": "zone-boundary point k = (0.5, 0.5, 0)", "band_gap_with_spin_orbit_eV": 2.71, "least_direct_gap_with_spin_orbit_eV": 2.98}, "ground_state": {"method": "r²SCAN", "program": "dft", "energy_above_hull_meV_per_atom": 23, "band_gap_eV": 2.2, "band_gap_with_spin_orbit_eV": 2.2, "magnetic_order": "none"}, "run_times": {"this_property": ["HSE06 single point with band energies, 2 runs (7 atoms): 11 s (36 k-points, bands at 1 k-point) and 17 s (80 k-points, bands at 3 k-points) on 16 vCPUs (Intel Xeon).", "HSE06+SOC single point with band energies (7 atoms, 36 k-points, bands at 1 k-point): 49 s on 16 vCPUs (Intel Xeon).", "Together these used 21 vCPU-minutes."]}}